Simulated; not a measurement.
{"formula": "NbFe4Ni", "space_group": "F-43m", "property": "optical response and colour of a metal", "method": {"name": "r²SCAN", "program": "dft", "known_error": "In our tests on 21 metals, its reflectance near 633 nm missed the measured one by 4 percentage points in the median, but by 19 to 28 in copper, TiN and AuAl₂, and in an earlier test by 38 in VN."}, "notes": ["The spectrum is that of independent particles, without local fields or spin–orbit coupling. The free electrons' damping isn't calculated, but taken as 0.1 eV. The transitions between bands are smeared by 0.1 eV, and their lifetimes, which would smooth peaks and dips, are left out.", "A reflectance is a flat surface's at normal incidence, and the colour is that of its mirror reflection in daylight. They and ε are means over polarisations. The film is free-standing and has that mean ε, and the sunlight is AM1.5G. The sphere is far smaller than the wavelength, and a value for a range is a mean over photon energy. The dip is the lowest clear local minimum from 390 to 750 nm, and its place is only rough.", "These are the figures of the magnetic order that is given, and can change much with that order. The plasma energy and colour can be far off if the moments are false.", "The lowest plasmon is taken as the first energy at which ε₁ rises through zero with an ε₂ under 2, or under 5 if that zero is sharp. The strongest peak of energy loss can lie far higher. Over 8 eV ε₁ often grazes zero, so the plasmon can be many eV wide, and another zero could have counted. Its energy hasn't been tested against measurement.", "The remaining notes are on the crystal's structure and ground state.", "r²SCAN puts the magnetic metals Cr, Fe and Co too low in energy beside many of their compounds, so one that has been made can seem unstable, most of all where that element is among its competing phases.", "r²SCAN can give a metal moments that are too large, or that the real one lacks, and can choose the wrong order."], "values": {"unscreened_plasma_energy_of_free_electrons_eV": 2.81, "lowest_plasmon_eV": 10.2, "interband_onset_eV": null, "reflectance_percent": {"450 nm": 54, "550 nm": 60, "633 nm": 62, "650 nm": 62}, "permittivity_at_633_nm": {"ε1": -3.0, "ε2": 30}, "dip_in_reflectance": {"wavelength_nm": 410, "reflectance_percent": 48}, "interband_ε2": {"0.5 eV": 114, "0.75 eV": 68, "1 eV": 51, "1.25 eV": 41, "1.5 eV": 40, "2 eV": 30, "3 eV": 16, "5 eV": 9.0}, "plasmonic_quality_−ε1/ε2_at_633_nm": 0.1, "colour_CIELAB": {"L*": 82, "a*": 1, "b*": 6, "C*": 6}, "sunlight_absorbed_by_an_opaque_piece_percent": 38, "daylight_through_a_10_nm_film_percent": 18, "absorption_of_a_small_sphere_in_water_um2_per_um3": {"400 to 700 nm": 13, "700 to 1350 nm": 3.4}, "mean_interband_ε2_from_800_to_2500_nm": 59}, "structure": {"cell": {"a": 6.713}, "sites": [["Nb", "4a", 0, 0, 0], ["Fe", "16e", 0.6254, 0.6254, 0.6254], ["Ni", "4c", 0.25, 0.25, 0.25]], "relaxed_in": "r²SCAN", "starting_structure": "a calculated one from the Alexandria database"}, "ground_state": {"method": "r²SCAN", "program": "dft", "energy_above_hull_meV_per_atom": 123, "magnetic_order": "ferrimagnetic"}, "notes_on_the_results": {"notes": ["The mean ε₁ first rises through zero at 0.23 eV, but with an ε₂ of 114 that is too damped to count as a plasmon. The lowest zero that is sharp, or has little loss, is the plasmon at 10.20 eV.", "Up to 8 eV, the mean ε₂ of the transitions between bands has local peaks of 114 at 0.5 eV and 20 at 3.4 eV. It is already over 1 at 0.3 eV, the lowest energy that is looked at, so no onset is given. A clear window, in which it stays under 1 just above the plasmon, is looked for only where the plasmon lies under 5 eV.", "Between 0.5 and 5 eV, a small sphere of it in water absorbs with its most prominent peak at 2.92 eV, where its cross-section for each volume is 19 μm² per μm³ and ε is −0.08 + 16i. By 5 eV that cross-section has risen further, to 50. The sphere's plasmon needs ε₁ near −3.5 and a small ε₂."]}, "run_times": {"this_property": ["r²SCAN single point with independent-particle optics (6 atoms, 11×11×11 k-mesh, 108 bands, k·p interpolation between the k-points, spin-polarised): 85 s on 4 vCPUs (AMD EPYC)."]}}